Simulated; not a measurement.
{"formula": "Sc2Se3", "space_group": "R-3", "property": "lattice thermal conductivity", "of": {"temperature_K": 600}, "method": {"name": "the phonons' Boltzmann equation with three-phonon, four-phonon and isotope scattering, and wave-like tunnelling between branches, on forces from r²SCAN", "program": "The DFT code, phono3py 4.13 and FourPhonon 1.3, with our own scripts for the force constants", "known_error": "In our test of r²SCAN near 300 K on 44 crystals that are bonded in three dimensions, it lay typically 13% above single crystals' measured values and 50% above polycrystals', and one in ten was off by a factor of 2."}, "notes": ["The conductivity is a mean over directions, for the perfect lattice as it is at 0 K, whether or not that survives to this temperature.", "The force constants were fitted to the forces in 142 randomly displaced supercells, with Born charges found by perturbation theory with r²SCAN.", "The strongest bonds set the cubic forces' share, which says little of a loosely held atom.", "The carriers' medians are weighted by the heat that each mode carries, and that of the free path needn't be the product of the other two. These medians follow whichever modes still carry the heat, so more scattering can raise them.", "Branches are counted from the lowest at each wavevector.", "The phonons' mesh has 1,089 wavevectors, and a listed mode's share of the heat is that of all its equivalent wavevectors together. The modes nearest Γ also stand for the longer waves that the mesh misses, so their shares, and those of the lowest frequencies, depend on the mesh.", "Tunnelling between branches is in the conductivity, and is left out of the shares of the heat and of the medians.", "An element's sites are numbered in the order in which the structure lists them.", "Wavevectors q are in the reciprocal axes of the conventional cell.", "The remaining notes are on the crystal's structure and ground state.", "The gap in r²SCAN is typically 20 to 30% too narrow, by our tests."], "caution": "The crystal's structure or ground state is in some doubt; see the notes after the results.", "values": {"conductivity_W_per_m_K": 2.2, "conductivity_by_axis_W_per_m_K": {"a": 2.4, "b": 2.4, "c": 1.7}, "isotopically_pure_conductivity_W_per_m_K": 2.2, "conductivity_in_100_nm_grains_W_per_m_K": 1.7, "conductivity_by_axis_within_one_100_nm_grain_W_per_m_K": {"a": 1.9, "b": 1.9, "c": 1.3}, "frequency_below_which_heat_is_carried_in_100_nm_grains_cm-1": {"50%": 57, "90%": 138}, "percent_of_heat_by_the_lowest_three_branches_in_100_nm_grains": 76, "lattice_thermal_diffusivity_mm2_per_s": 1.3, "isochoric_heat_capacity_MJ_per_m3_K": 1.66, "heat_carriers": {"median_free_path_nm": 21, "median_speed_km_per_s": 2.5, "median_lifetime_ps": 7.9, "percent_of_heat_capacity_that_carries_half_the_heat": 1.0}, "frequency_below_which_heat_is_carried_cm-1": {"50%": 49, "90%": 116}, "percent_of_heat_by_frequency_cm-1": {"0 to 20": 5, "20 to 40": 32, "40 to 60": 27, "60 to 80": 17, "80 to 100": 7, "100 to 120": 3, "120 to 140": 2, "140 to 160": 2, "160 to 180": 1, "over 180": 4}, "percent_of_heat_by_branch": {"1": 21, "2": 29, "3": 32, "4": 3, "5": 2, "6": 1, "7 to 30": 12}, "modes_that_carry_the_most_heat": [{"branch": 3, "at": "q = (1/11, 0, 0)", "equivalent_wavevectors": 6, "frequency_cm-1": 25, "speed_km_per_s": 4.7, "lifetime_ps": 38, "percent_of_heat": 6.8}, {"branch": 2, "at": "q = (1/11, 0, 0)", "equivalent_wavevectors": 6, "frequency_cm-1": 15, "speed_km_per_s": 2.9, "lifetime_ps": 48, "percent_of_heat": 3.1}, {"branch": 1, "at": "q = (1/11, 0, 1/3)", "equivalent_wavevectors": 6, "frequency_cm-1": 21, "speed_km_per_s": 2.6, "lifetime_ps": 52, "percent_of_heat": 2.7}, {"branch": 3, "at": "q = (0, 0, 1/3)", "equivalent_wavevectors": 2, "frequency_cm-1": 27, "speed_km_per_s": 4.5, "lifetime_ps": 38, "percent_of_heat": 2.6}, {"branch": 3, "at": "q = (1/11, 1/11, 0)", "equivalent_wavevectors": 6, "frequency_cm-1": 43, "speed_km_per_s": 4.5, "lifetime_ps": 17, "percent_of_heat": 2.2}, {"branch": 3, "at": "q = (1/11, 0, 1/3)", "equivalent_wavevectors": 6, "frequency_cm-1": 36, "speed_km_per_s": 4.3, "lifetime_ps": 12, "percent_of_heat": 1.8}, {"branch": 1, "at": "q = (0, 1/11, 1/3)", "equivalent_wavevectors": 6, "frequency_cm-1": 21, "speed_km_per_s": 2.6, "lifetime_ps": 32, "percent_of_heat": 1.7}, {"branch": 3, "at": "q = (0, 1/11, 1/3)", "equivalent_wavevectors": 6, "frequency_cm-1": 36, "speed_km_per_s": 4.3, "lifetime_ps": 12, "percent_of_heat": 1.6}], "heat_capacity_weighted_anharmonic_linewidth_percent_of_frequency": 3.5, "cubic_forces_at_classical_thermal_displacements_percent_of_harmonic": 26, "four_phonon_percent_of_heat_carrying_phonons_scattering": 8, "tunnelling_percent_of_conductivity": 12}, "structure": {"cell": {"a": 6.688, "c": 19.092}, "sites": [["Sc", "3a", 0, 0, 0], ["Sc", "3b", 0, 0, 0.5], ["Sc", "6c", 0, 0, 0.1778], ["Se", "18f", 0.0086, 0.3516, 0.7531]], "relaxed_in": "r²SCAN", "starting_structure": "a calculated one from the Open Quantum Materials Database"}, "ground_state": {"method": "r²SCAN", "program": "dft", "energy_above_hull_meV_per_atom": 18, "magnetic_order": "none"}, "notes_on_the_results": {"notes": ["The conductivity would be 8% higher without four-phonon scattering, and unchanged in the relaxation-time approximation.", "Our own correction for the longest sound waves, which phono3py's mesh samples poorly, gives 10% of the conductivity.", "The grains' walls are taken to scatter every phonon. The conductivity in grains includes 0.26 W/(m K) of tunnelling, which was calculated again with the walls' scattering added to the modes' widths. The values by axis within one grain include tunnelling.", "Tunnelling isn't calculated again for the mean values without four-phonon scattering and with one isotope of each element, but is held at 0.25 W/(m K).", "By the fitted force constants, the lowest optical mode at Γ is 98 cm⁻¹, with 71% of its kinetic energy on Se and 29% on Sc (21% on Sc2); and the lowest mode of the waves that double the cell, at q = (0, 0, 3/2), is 49 cm⁻¹, moving the atoms mostly perpendicular to c, with 75% of its kinetic energy on Se and 25% on Sc (18% on Sc3). A mode can be low because its atoms are heavy, so these shares needn't show which atom is held most loosely.", "A separate calculation of its harmonic spectrum, by frozen waves, found no imaginary mode at its own wavevectors.", "The remaining notes are on the crystal's structure and ground state.", "The crystal lies 18 meV per atom above another structure of this formula, one from the Materials Project in space group Fddd."]}, "run_times": {"this_property": ["Drawing of randomly displaced supercells: 2 s on 4 vCPUs (Intel Xeon).", "r²SCAN single point, 114 runs: from 10 s (40 atoms, 2×2×2 k-mesh) to 32 s (50 atoms, 9 k-points) on 16 vCPUs, summing to 30 min.", "r²SCAN single point, 32 runs (30 atoms): from 20 s (9 k-points) to 34 s (12 k-points) on 4 vCPUs (AMD EPYC), summing to 15 min.", "r²SCAN DFPT permittivity and Born charges with their ground state (10 atoms, 4×4×4 k-mesh, further k-points of its own for the field's response): 34 s on 16 vCPUs (AMD EPYC).", "phono3py and FourPhonon, phonon Boltzmann transport with three-phonon scattering and randomly sampled four-phonon processes, after a fit of force constants to given forces (10 atoms, 1,089 three-phonon q-points): 4.4 min on 16 vCPUs (AMD EPYC).", "Together these used 10 vCPU-hours."]}}